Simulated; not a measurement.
{"formula": "Ag2CuZnF6", "space_group": "P2_1/c", "property": "relaxed structure and formation energy", "method": {"name": "r²SCAN", "program": "dft", "known_error": "On oxides and halides in our tests, it missed measured formation enthalpies by 0.07 eV per atom and volumes by 1% on average. Its competing phases and elements may have used any of our builds. Put on one zero, their energies agreed within 0.13 meV per atom in nine of ten, but about one magnetic run in fifty ended in another state."}, "notes": ["A learned potential took the relaxation's first steps, and DFT finished it. No distortion of lower symmetry was looked for, except any that an order of spins or orbitals brings, so the crystal may be unstable against one.", "The hull is built from a list of measured and predicted phases of these elements, in the same method. Most of those were relaxed by a learned potential and then loosely by DFT, which in a few left the potential's cell as it was.", "In our tests the cohesive energies of 22 transition metals missed by 0.4 eV per atom on average, and a compound carries its elements' errors in proportion.", "A label such as F1 counts that element's sites, in the structure's order.", "The formation energy is relative to fcc Ag, fcc Cu, hcp Zn and F₂ molecules.", "Our list of phases has no other structure of this formula, so none was compared.", "Its gap is called direct or indirect in the zone of the magnetic cell, which is twice as large as the crystal's primitive cell and folds its bands.", "r²SCAN can choose the wrong magnetic order, or give one to a crystal that really has none."], "caution": "Some of these results are doubtful; see the notes after them.", "values": {"formation_energy_eV_per_atom": -1.795, "energy_above_hull_meV_per_atom": 8, "cohesive_energy_eV_per_atom": 3.43, "band_gap_eV": 1.35, "gap_is_direct": false, "least_direct_gap_eV": 1.43, "density_g_per_cm3": 6.12, "volume_Å3_per_atom": 12.44, "magnetic_order": "antiferromagnetic", "kind_of_order_is_decided_in_this_method": true, "net_moment_μB_per_formula_unit": 0.0, "dimensions_of_bonding": 3, "is_polar": false, "nearest_neighbours_Å": {"Cu–F": 1.92, "Zn–F": 1.97, "Ag–F": 2.41}, "neighbours": {"Ag": "8 F at 2.41 to 2.83 Å [2 more F at 3.03 to 3.06 Å]", "Cu": "6 F (4 at 1.92 and 2 at 2.29 Å) [CuF₆ octahedron, uneven bonds]", "Zn": "6 F (2 at 1.97 and 4 at 2.05 Å) [ZnF₆ octahedron]", "F1": "1 Cu at 1.92 Å, 1 Zn at 2.05 Å (Cu–F–Zn 152°) and 3 Ag (1 at 2.45, 1 at 2.79 and 1 at 2.80 Å)", "F2": "1 Cu at 1.92 Å, 1 Zn at 2.05 Å (Cu–F–Zn 152°) and 3 Ag (1 at 2.43, 1 at 2.79 and 1 at 2.83 Å)", "F3": "1 Zn at 1.97 Å, 1 Cu at 2.29 Å and 2 Ag at 2.41 and 2.50 Å"}, "shortest_distances_of_other_pairs_Å": {"Ag–Cu": 3.29, "Ag–Zn": 3.3, "Ag–Ag": 3.79, "Cu–Zn": 3.85}, "lowest_mixture_of_other_formulas": [{"formula": "AgCuF3", "space_group": "P-1", "share_of_atoms": 0.5, "formation_energy_eV_per_atom": -1.578, "structure_is_from": "the Materials Project"}, {"formula": "AgZnF3", "space_group": "R-3c", "share_of_atoms": 0.5, "formation_energy_eV_per_atom": -2.028, "structure_is_by_analogy": true}], "energy_above_that_mixture_meV_per_atom": 8}, "structure": {"cell": {"a": 5.436, "b": 5.457, "c": 9.955, "beta": 122.6}, "sites": [["Ag", "4e", 0.241, 0.0339, 0.7496], ["Cu", "2a", 0, 0, 0], ["Zn", "2d", 0.5, 0, 0.5], ["F", "4e", 0.1559, 0.2097, 0.4646], ["F", "4e", 0.253, 0.6934, 0.4631], ["F", "4e", 0.3381, 0.0153, 0.2692]], "relaxed_in": "r²SCAN", "before_relaxation": {"source": "a calculated one from the Alexandria database", "space_group": "P2_1/c", "cell": {"a": 5.533, "b": 5.586, "c": 10.179, "beta": 122.38}, "sites": [["Ag", "4e", 0.2385, 0.0369, 0.7495], ["Cu", "2a", 0, 0, 0], ["Zn", "2d", 0.5, 0, 0.5], ["F", "4e", 0.1534, 0.2192, 0.4562], ["F", "4e", 0.2358, 0.7002, 0.455], ["F", "4e", 0.356, 0.0186, 0.274]]}}, "notes_on_the_results": {"notes": ["Through its 8 F, Ag shares faces with 1 Cu and 1 Zn, edges with 4 Ag, 2 Cu and 2 Zn, and corners with 6 Ag, 1 Cu and 1 Zn. Through its 6 F, Cu shares faces with 2 Ag, edges with 4 Ag, and corners with 2 Ag and 6 Zn. Through its 6 F, Zn shares faces with 2 Ag, edges with 4 Ag, and corners with 2 Ag and 6 Cu.", "Without a U, the gap in r²SCAN of a compound with moments on an open d shell can be several times too narrow."]}, "run_times": {"relaxation_and_ground_state": ["The learned potential PET-MAD, first guess at the structure, which DFT may not use (20 atoms): 19 s on 4 vCPUs (AMD EPYC).", "r²SCAN single point, 6 runs (20 atoms): from 15 s (36 k-points, light settings) to 27 s (48 k-points, spin-polarised, light settings) on 4 vCPUs (AMD EPYC), summing to 2.1 min.", "r²SCAN single point, 10 runs (spin-polarised): from 9 s (20 atoms, 36 k-points, light settings) to 79 s (40 atoms, 96 k-points) on 16 vCPUs (AMD EPYC), summing to 4.8 min.", "r²SCAN relaxation (20 atoms, 36 k-points, spin-polarised, 6 steps): 12 s on 16 vCPUs (AMD EPYC).", "r²SCAN single point with band energies, 2 runs (40 atoms, 96 k-points, spin-polarised): 1.7 min (bands at 51 k-points) and 2.8 min (bands at 88 k-points) on 16 vCPUs (AMD EPYC).", "Together these used 2.7 vCPU-hours."]}}